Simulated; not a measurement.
{"formula": "TiSnSe4", "space_group": "P2/m", "property": "relaxed structure and formation energy", "method": {"name": "r²SCAN+rVV10", "program": "our DFT code", "known_error": "On layered crystals in our tests, it missed measured formation enthalpies by 0.08 eV per atom and volumes by 1.9% on average. Its competing phases and elements may have used one too. Put on one zero, their energies agreed within 0.13 meV per atom in nine of ten, but about one magnetic run in fifty ended in another state."}, "notes": ["A learned potential took the relaxation's first steps, and DFT finished it. No distortion of lower symmetry was looked for, except any that an order of spins or orbitals brings, so the crystal may be unstable against one.", "The values with spin–orbit coupling rest on a further run, with no atom moved. All the others leave it out.", "The hull is built from a list of measured and predicted phases of these elements, in the same method. Most of those were relaxed by a learned potential and then loosely by DFT, which in a few left the potential's cell as it was.", "In our tests the cohesive energies of 22 transition metals missed by 0.4 eV per atom on average, and a compound carries its elements' errors in proportion.", "The states at the Fermi level are averaged over about 0.1 eV.", "A label such as Se1 counts that element's sites, in the structure's order.", "The formation energy is relative to ω-Ti (lower in r²SCAN+rVV10 than its usual form), grey Sn and trigonal Se.", "Our list of phases has no other structure of this formula, so none was compared."], "values": {"formation_energy_eV_per_atom": -0.804, "energy_above_hull_meV_per_atom": 69, "cohesive_energy_eV_per_atom": 4.0, "band_gap_eV": 0.0, "states_at_fermi_level_per_eV_per_atom": 0.27, "unenhanced_sommerfeld_coefficient_mJ_per_K2_per_mol_of_atoms": 0.64, "density_g_per_cm3": 5.41, "volume_Å3_per_atom": 24.66, "magnetic_order": "none", "formation_energy_with_spin_orbit_eV_per_atom": -0.803, "band_gap_with_spin_orbit_eV": 0.0, "states_at_fermi_level_with_spin_orbit_per_eV_per_atom": 0.25, "dimensions_of_bonding": 2, "is_polar": false, "nearest_neighbours_Å": {"Ti–Se": 2.58, "Sn–Se": 2.68}, "neighbours": {"Ti": "6 Se (4 at 2.58 and 2 at 2.60 Å) [TiSe₆ octahedron]", "Sn": "6 Se (4 at 2.68 and 2 at 2.74 Å) [SnSe₆ octahedron, angles 87 to 93°]", "Se1": "1 Ti at 2.60 Å and 2 Sn at 2.68 Å", "Se2": "2 Ti at 2.58 Å and 1 Sn at 2.74 Å"}, "shortest_distances_of_other_pairs_Å": {"Ti–Ti": 3.68, "Sn–Sn": 3.68, "Ti–Sn": 3.76}, "lowest_mixture_of_other_formulas": [{"formula": "SnSe2", "space_group": "P-3m1", "share_of_atoms": 0.5, "formation_energy_eV_per_atom": -0.443, "structure_is_from": "the Materials Project"}, {"formula": "TiSe2", "space_group": "P-3m1", "share_of_atoms": 0.5, "formation_energy_eV_per_atom": -1.304, "structure_is_from": "the Materials Project"}], "energy_above_that_mixture_meV_per_atom": 69}, "structure": {"cell": {"a": 6.558, "b": 3.678, "c": 6.522, "beta": 109.86}, "sites": [["Ti", "1a", 0, 0, 0], ["Sn", "1e", 0.5, 0.5, 0], ["Se", "2m", 0.2338, 0, 0.7486], ["Se", "2n", 0.2348, 0.5, 0.2457]], "relaxed_in": "r²SCAN+rVV10", "before_relaxation": {"source": "a calculated one from the Alexandria database", "space_group": "P2/m", "cell": {"a": 6.648, "b": 3.636, "c": 7.193, "beta": 105.3}, "sites": [["Ti", "1a", 0, 0, 0], ["Sn", "1e", 0.5, 0.5, 0], ["Se", "2m", 0.2434, 0, 0.7721], ["Se", "2n", 0.2167, 0.5, 0.2226]]}}, "repeats": [{"of": "relaxation and ground state", "report": ["VASP relaxed TiSnSe₄ again in r²SCAN+rVV10, from our DFT code's structure but with its own starting spins, with VASP's own PAW files and energies of the elements. Our DFT code's values are in brackets.", "It has space group P2/m, with a = 6.550 Å (6.558 Å), b = 3.683 Å (3.678 Å), c = 6.533 Å (6.522 Å), β = 109.63° (109.86°), and no atom shifted by more than 0.008 Å within the cell.", "Formation energy: −0.801 eV per atom (−0.804).", "Volume: 24.74 Å³ per atom (24.66).", "Gap: 0.00 eV (0.00)."], "run_times": {"this_calculation": ["The learned potential PET-OMat, finite-difference Hessian to precondition DFT's relaxation, 2 runs (6 atoms): 9 to 10 s each on 4 vCPUs (Intel Xeon)."]}}], "notes_on_the_results": {"notes": ["The strongest bonds, judged by their lengths, form layers, and the shortest contact between those is Se–Se at 3.63 Å.", "No lower state came from starting with parallel spins.", "It has no gap, as the valence and conduction bands overlap, by at least 0.52 eV.", "With spin–orbit coupling it has no gap, as the valence and conduction bands overlap by at least 0.64 eV. Without it there is none, as they overlap by at least 0.52 eV. The two overlaps come from different k-points, so a change in them needn't all be the coupling's."]}, "run_times": {"relaxation_and_ground_state": ["The learned potential PET-MAD, first guess at the structure, which DFT may not use (6 atoms): 13 s on 4 vCPUs (Intel Xeon).", "Our DFT code, r²SCAN+rVV10 single point, 2 runs (6 atoms): 10 s (54 k-points, spin-polarised) and 10 s (240 k-points, light settings) on 4 vCPUs (AMD EPYC).", "Our DFT code, r²SCAN+rVV10 single point, 2 runs (6 atoms, 240 k-points, spin-polarised, light settings): 6 s each on 16 vCPUs (AMD EPYC).", "Our DFT code, r²SCAN+rVV10 relaxation, 2 runs (6 atoms): 19 s (240 k-points, 10 steps) and 32 s (616 k-points, 7 steps) on 16 vCPUs (AMD EPYC).", "Our DFT code, r²SCAN+rVV10 single point with band energies, 2 runs (6 atoms, 288 k-points): 11 s (bands at 394 k-points) and 29 s (bands at 1,456 k-points) on 16 vCPUs (AMD EPYC).", "Our DFT code, r²SCAN+rVV10 single point with band energies (6 atoms, 288 k-points, bands at 10 k-points): 12 s on 4 vCPUs (AMD EPYC).", "Our DFT code, r²SCAN+rVV10 single point with density of states (6 atoms, 128 k-points, 1,024-point k-mesh for the density of states): 11 s on 16 vCPUs (AMD EPYC).", "Our DFT code, r²SCAN+rVV10+SOC single point with density of states (6 atoms, 128 k-points, 1,024-point k-mesh for the density of states): 32 s on 16 vCPUs (AMD EPYC).", "Our DFT code, r²SCAN+rVV10+SOC single point with band energies (6 atoms, 128 k-points, bands at 13 k-points): 13 s on 16 vCPUs (AMD EPYC).", "Together these used 45 vCPU-minutes."]}}